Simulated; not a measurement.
{"title": "A matched pair for the selective deposition of HfO₂: Hf(NMe₂)₄, with Et₂S₂ as the inhibitor, on Ru(0001) and on HfO₂", "precursor": "Hf(NMe₂)₄ [tetrakis(dimethylamido)hafnium]", "inhibitor": "Et₂S₂ [diethyl disulfide]", "series": ["Selective deposition: Hf(NMe₂)₄ [tetrakis(dimethylamido)hafnium], after each inhibitor, on two surfaces. The first is bare Ru(0001), and the second is amorphous HfO₂ with 6.7 OH per nm²"], "method": "Plane-wave PAW DFT, on periodic slabs. Learned potentials quenched any glass and proposed the poses and paths, and r²SCAN+rVV10 refined the lowest, so it gives the structures, bond lengths and charges. The other functionals' energies are single points on those structures, with hybrids only where the slab has a gap. A lower pose or path may exist, and only a few sorts of first reaction were searched. On a layer those were up to three sorts at what is left of the surface, and one attack on the inhibitor.", "known_errors": "Such calculations failed our test of whether they predict a measured selectivity. A kinetic rule, which we fixed beforehand, turned their energies into a call of growth on one surface, on the other, or with no selectivity. It was right for 22 of 50 published cases (44%), where always saying “no selectivity” is right for 25. Of the 25 selective cases it got 6 and had 3 backwards, and it called 9 of the other 25 selective. Where all the functionals agreed it was right for 19 of 38. On 24 further cases it got 11, as does that same guess. This tests the slabs, the energies and that rule together, and says nothing of any one energy's accuracy. The simpler comparisons of rates that are given here weren't tested themselves, and neither they nor the methods' agreement should be read as a forecast of whether or where a film grows. Each surface is one small, ideal patch, which is taken to stay as it is. A rate is that of the most reactive site that was found, however scarce, so a face with few such sites can seem as reactive as one with many. Steps, grain boundaries, dirt, later reactions, the precursor's decomposition in the gas and the growth of nuclei are left out, so a ratio of first steps' rates isn't a film's selectivity. This method's transition states missed our check against measurements: r²SCAN+rVV10 put 18 of 19, mostly of small molecules on silicon and metals, lower against the gas than experiments do, and was off by 0.38 eV on average (76% of their mean size, or 3.7 decades in a rate at 250 °C), and rev-vdW-DF2 by 0.30 eV (59%). A second check judged r²SCAN+rVV10's mean errors by pass marks that we fixed beforehand. Its measurements are mostly of small molecules, and its desorptions mostly of weakly bound ones, near 200 K. The 55 free-energy barriers to desorption from metals were 22% off, mostly too high, which passes, but is no better than guessing one value for all (rev-vdW-DF2 was 30% off, mostly too low, and misses). Without Au and Ag r²SCAN+rVV10's error is 32%, which would miss. The 31 on bare oxides and graphite were 18% off, which passes (rev-vdW-DF2 was 29% off, and misses). The 20 prefactors of desorption were 1.5 decades off, mostly too high, which only just passes, but is no better than guessing one value for all. The 16 free-energy barriers to a first reaction on metals were 26% off, mostly too low, which misses (rev-vdW-DF2 was 26% off, mostly too low, and misses). The 14 free-energy barriers to a layer's decomposition on metals were 51% off, mostly too high, which misses, and is no better than guessing one value for all (rev-vdW-DF2 was 50% off, and misses). The worst was four times too high, in a perfect layer that left its fragments no free site, and 3 more layers gave no value. The 10 chances that a precursor reacts at a collision were 4.2 decades off, too high in 8, which misses, and is no better than guessing one value for all (rev-vdW-DF2 was 4.0 decades off, too high in 8, and misses). About half of those references are our estimates from the dose that saturates a face, whereas the calculation is for its best site. The 12 chances that H₂ or CH₄ reacts at a collision with a metal were 1.6 decades off, too high in 12, which passes (rev-vdW-DF2 was 1.0 decades off, too high in 10, and passes). The 43 full layers' densities were 27% off, which misses. On metals the outcome was right for 42 of 43 molecules that react on heating, and 18 of 27 that leave whole, which misses. Another 5 of its slowest cases hadn't ended. No rate was checked for a precursor of Mo, Ru or Hf, on a native oxide, or for any precursor on a layer.", "definitions": "Energies are electronic ones, in eV, with no zero-point term. A binding energy, a top and a reaction energy count from the surface and the molecule apart, and are negative where they lie lower. A reaction's top is its highest saddle, or what stands in for one, and its products may lie higher still. Its barrier is that top above the whole molecule's bound state, as it's given. No barrier was searched between that state and the gas or a path's start, so the desorption barrier is taken as the binding's size. A reaction's values are those of the site where its path was followed, and its product may lie lower at another. A table of the fastest reaction's rates takes each method's own fastest at each temperature. But on a layer each reaction's way in from the gas was followed too, and gives the top where it's the harder step. A layer's loss counts from the intact layer, with any co-reactant apart. It's that of one of the better-held molecules, so a weaker one may go sooner, and the last ones later. A method that has no value for it is given r²SCAN+rVV10's in the fates. Those and the uptakes are a freshly dosed layer's, before any co-reactant. A star marks what is bound to the surface, and ·H a molecule or ligand that has taken up a hydrogen.", "rates": {"about": "Rates are by transition-state theory, from each named method's energies on r²SCAN+rVV10's structures, with a value for each temperature. The spread is the range of the methods' logarithms. rev-vdW-DF2 and optB88-vdW are close kin, so their agreement shows little. Gases are ideal, with their translation, rigid rotation, symmetry number and spin. Calculated vibrations are r²SCAN+rVV10's harmonic ones, of the whole molecule and of the surface's light atoms that it engages. A small imaginary one counts as real, and any under 50 cm⁻¹ is raised to that. Estimated vibrations come from a rule of ours, which turns a gas's rigid motions into soft vibrations and is fitted to calculated ones, so their prefactors are only typical ones. On 919 calculated states, most of them outside that fit, it misses the free energy's thermal part by 12% on average (about 13-fold in a rate at 280 °C), and by far more with bulky ligands, so it's shifted to match a like calculated state where there is one. For a bulky precursor that is bonded or reacting on an insulator's layer, that shift instead comes from fits of ours to how tightly its structure is held, made on about 4,000 calculated states. With each face left out in turn, they miss those states' thermal part by 5% on average (about threefold in a rate at 250 °C). They're less sure in the most crowded states, and at a top that is no saddle. On a conductor's layer the same fits are used, and are less sure, since they were made on insulators. They're corrected there by half of their mean miss on the clean face, for that precursor or else for others. Every site is taken to cover 0.2 nm², to match the calculated one, to ignore its neighbours and to trap each molecule that strikes it while it's empty. Desorption follows from that by detailed balance. “At once” marks a constant over kT/h, about 10¹³ s⁻¹, where this theory fails and no spread is given. A reaction's rate is how fast an unreacted site is converted for good, if that were its only reaction. A product can fall back until its by-product leaves, or until a further step uses it up, which is assumed to take a second. Only the time that a site spends unreacted is counted, so a rate can exceed that step's. A reaction with no barrier, whose product lies below the bound molecule, is taken straight from the gas, with no wait as that molecule, so its rate is an upper limit. A layer's group that leaves as a molecule counts as lost only once it's in the gas. An H atom that splits off an arriving molecule on a metal is assumed not to return. The rate includes the wait for a molecule, so it can't exceed the collisions, and methods that all reach that limit may still differ on the barrier. Tunnelling, other conformers and a weakly bound molecule's free gliding are left out, so the spread isn't the whole error. These are single steps on an ideal face, and not rates of growth.", "celsius": [150, 250, 350], "pressures_Pa": {"precursor": 10, "inhibitor": 100}}, "surfaces": {"Ru(0001)": {"is": "bare Ru(0001)", "work_function_eV": {"r²SCAN+rVV10": 5.15}}, "HfO₂": {"is": "amorphous HfO₂ with 6.7 OH per nm²", "note": "This is one patch of 1.2 nm² of one glass, whose sites differ from each other and from other patches'.", "slab's_band_edges_from_the_vacuum_eV": {"r²SCAN+rVV10": {"highest_filled": -5.69, "lowest_empty": -1.4}, "HSE06-D3(BJ)": {"highest_filled": -6.39, "lowest_empty": -1.07}}}}, "precursor_on_the_clean_surfaces": {"Ru(0001)": {"cell": "1.01 nm², 64 atoms before the gas, 3×3 k-points and 510 eV", "doubts": ["Some of these results are doubtful; see the notes after them."], "whole_molecule": {"held_by": "3 bonds between its Hf and the face's Ru and 3 bonds between its N and the face's Ru", "shortest_distances_Å": {"its Hf to the face's Ru": 2.85, "its N to the face's Ru": 2.22}, "its_most_stretched_bond": "Hf–N, by 5%", "bader_charge_of_the_bound_molecule_e": 0.01, "binding_energy_eV": {"r²SCAN+rVV10": -4.0, "rev-vdW-DF2": -3.24, "optB88-vdW": -3.21, "spread": "0.79 eV (20%)"}, "vibrations": "calculated", "desorption": {"log10_rate_constant_per_second": {"r²SCAN+rVV10": [-23.9, -14.8, -8.6], "rev-vdW-DF2": [-14.8, -7.4, -2.5], "optB88-vdW": [-14.5, -7.2, -2.3], "spread": [9.4, 7.6, 6.3]}}}, "fastest_reaction_by_r²SCAN+rVV10_at_250_C": {"equation": "Hf(NMe₂)₄ → C₈H₂₃HfN₄* + H*, by C–H scission", "doubts": ["Some of these results are doubtful; see the notes after them."], "sort": "scission of one of its C–H bonds", "lengths_at_its_top_Å": {"C–H, parting": 1.52}, "bader_charge_of_the_gas's_atoms_at_its_end_e": -0.48, "barrier_eV": {"r²SCAN+rVV10": 0.43, "rev-vdW-DF2": 0.4, "optB88-vdW": 0.49, "spread": "0.09 eV (21%)"}, "reaction_energy_eV": {"r²SCAN+rVV10": -4.51, "rev-vdW-DF2": -3.7, "optB88-vdW": -3.55, "spread": "0.96 eV (21%)"}, "vibrations": "calculated", "notes_on_the_results": {"doubts": ["On its path the molecule comes near its periodic image, so the values include that contact."]}}, "log10_rate_of_the_fastest_reaction_per_site_per_second": {"r²SCAN+rVV10": [4.1, 4.1, 4.0], "rev-vdW-DF2": [4.1, 4.1, 4.0], "optB88-vdW": [4.1, 4.1, 4.0], "spread": [0.0, 0.0, 0.0]}, "other_reactions": [{"equation": "Hf(NMe₂)₄ → Hf(NMe₂)₃* + NMe₂*", "doubts": ["Some of these results are doubtful; see the notes after them."], "r²SCAN+rVV10": {"reaction_energy_eV": -3.94}, "notes_on_the_results": {"doubts": ["At 250 °C its product mostly falls back.", "On its path the molecule comes near its periodic image, so the values include that contact."]}}], "notes_on_the_results": {"doubts": ["The bound molecule comes within 2.8 Å of its periodic image, so its energy includes that contact."]}}, "HfO₂": {"cell": "1.19 nm², 105 atoms before the gas, 1×1 k-points and 540 eV", "doubts": ["Some of these results are doubtful; see the notes after them."], "whole_molecule": {"held_by": "1 bond between its Hf and the face's O, 1 bond between its N and the face's Hf and 1 hydrogen bond between its N and the face's H", "shortest_distances_Å": {"its Hf to the face's O": 2.13, "its N to the face's Hf": 2.33, "its N to the face's H": 1.88}, "its_most_stretched_bond": "Hf–N, by 11%", "bader_charge_of_the_bound_molecule_e": 0.07, "binding_energy_eV": {"r²SCAN+rVV10": -2.19, "rev-vdW-DF2": -1.83, "optB88-vdW": -2.14, "HSE06-D3(BJ)": -2.18, "ωB97M-V": -2.24, "spread": "0.41 eV (19%)"}, "vibrations": "calculated", "desorption": {"log10_rate_constant_per_second": {"r²SCAN+rVV10": [-2.5, 2.2, 5.5], "rev-vdW-DF2": [1.7, 5.7, 8.3], "optB88-vdW": [-1.9, 2.7, 5.9], "HSE06-D3(BJ)": [-2.4, 2.3, 5.5], "ωB97M-V": [-3.2, 1.7, 5.0], "spread": [4.9, 4.0, 3.3]}}}, "fastest_reaction_by_r²SCAN+rVV10_at_250_C": {"equation": "O–H* + Hf(NMe₂)₄ → O–Hf(NMe₂)₃* + HNMe₂", "doubts": ["Some of these results are doubtful; see the notes after them."], "sort": "exchange of its NMe₂ with the face's O–H", "lengths_at_its_top_Å": {"O–H, parting": 1.1, "H–N, forming": 1.5, "Hf–O, forming": 2.56}, "barrier_eV": {"r²SCAN+rVV10": 0.13, "rev-vdW-DF2": 0.16, "optB88-vdW": 0.12, "HSE06-D3(BJ)": 0.13, "ωB97M-V": 0.11, "spread": "0.05 eV (38%)"}, "desorption_barrier_of_the_by_product_eV": {"r²SCAN+rVV10": 1.08, "rev-vdW-DF2": 0.94, "optB88-vdW": 1.08, "HSE06-D3(BJ)": 0.92, "ωB97M-V": 1.17, "spread": "0.25 eV (23%)"}, "vibrations": "calculated and estimated", "notes_on_the_results": {"doubts": ["Another proposed path, which might be lower, came to nothing in DFT."]}}, "log10_rate_of_the_fastest_reaction_per_site_per_second": {"r²SCAN+rVV10": [4.1, 4.1, 4.0], "rev-vdW-DF2": [4.1, 4.1, 3.9], "optB88-vdW": [4.1, 4.1, 4.0], "HSE06-D3(BJ)": [4.1, 4.1, 4.0], "ωB97M-V": [4.1, 4.1, 4.0], "spread": [0.0, 0.0, 0.1]}, "other_reactions": [{"equation": "Hf(NMe₂)₄ → HfC₈H₂₄N₄(H)*, with what it took from the face in brackets", "no_result": "DFT followed it, but its top, its product or its rate was unsound, so its values are left out. As calculated it wasn't clearly faster than those that are given, though it might be."}, {"equation": "Hf(NMe₂)₄ → Hf(NMe₂)₃* + NMe₂*", "no_result": "DFT followed it, but its top, its product or its rate was unsound, so its values are left out. As calculated it wasn't clearly faster than those that are given, though it might be."}], "notes_on_the_results": {"doubts": ["The face has rearranged under the bound molecule, in that 1 of its Hf–O bonds parted. The binding includes that, and no barrier to it was searched for."]}}}, "inhibitor_on_the_clean_surfaces": {"Ru(0001)": {"cell": "1.01 nm², 64 atoms before the gas, 3×3 k-points and 510 eV", "whole_molecule": {"held_by": "no bond or hydrogen bond, going by distances", "shortest_distances_Å": {"its H to the face's Ru": 2.16}, "bader_charge_of_the_bound_molecule_e": 0.0, "binding_energy_eV": {"r²SCAN+rVV10": -0.86, "rev-vdW-DF2": -0.65, "optB88-vdW": -0.76, "spread": "0.21 eV (24%)"}, "vibrations": "calculated", "desorption": {"log10_prefactor_per_second_at_250_C": 16.7, "log10_rate_constant_per_second": {"r²SCAN+rVV10": [6.7, 8.6, 9.9], "rev-vdW-DF2": [9.2, 10.7, 11.6], "optB88-vdW": [7.9, 9.6, 10.7], "spread": [2.5, 2.1, 1.7]}}}, "fastest_reaction_by_r²SCAN+rVV10_at_250_C": {"equation": "Et₂S₂ → C₂H₅S* + C₂H₅S*", "doubts": ["Some of these results are doubtful; see the notes after them."], "sort": "scission of its S–S bond", "bader_charge_of_the_gas's_atoms_at_its_end_e": -0.59, "reaction_energy_eV": {"r²SCAN+rVV10": -5.25, "rev-vdW-DF2": -4.71, "optB88-vdW": -4.54, "spread": "0.71 eV (14%)"}, "vibrations": "calculated", "notes_on_the_results": {"doubts": ["No barrier was found on the path to its product, so its rate is an upper limit.", "Its reaction energy is that of a lower form of the product, to which no way was calculated."]}}, "log10_rate_of_the_fastest_reaction_per_site_per_second": {"r²SCAN+rVV10": [5.4, 5.3, 5.3], "rev-vdW-DF2": [5.4, 5.3, 5.3], "optB88-vdW": [5.4, 5.3, 5.3], "spread": [0.0, 0.0, 0.0]}}, "HfO₂": {"cell": "1.19 nm², 105 atoms before the gas, 1×1 k-points and 540 eV", "whole_molecule": {"held_by": "1 bond between its S and the face's Hf and 1 hydrogen bond between its S and the face's H", "shortest_distances_Å": {"its S to the face's Hf": 2.99, "its S to the face's H": 2.37}, "bader_charge_of_the_bound_molecule_e": 0.05, "binding_energy_eV": {"r²SCAN+rVV10": -1.25, "rev-vdW-DF2": -1.08, "optB88-vdW": -1.35, "HSE06-D3(BJ)": -1.46, "ωB97M-V": -1.33, "spread": "0.38 eV (30%)"}, "vibrations": "calculated", "desorption": {"log10_prefactor_per_second_at_250_C": 17.3, "log10_rate_constant_per_second": {"r²SCAN+rVV10": [3.6, 6.3, 8.0], "rev-vdW-DF2": [5.7, 7.9, 9.4], "optB88-vdW": [2.5, 5.3, 7.2], "HSE06-D3(BJ)": [1.1, 4.2, 6.3], "ωB97M-V": [2.7, 5.5, 7.4], "spread": [4.6, 3.7, 3.1]}}}, "reactions": "None was found, of the sorts that are searched."}}, "inhibitor_layers": {"Ru(0001)": {"form": "a layer of C₂H₅S from Et₂S₂, held by S–Ru bonds (Et₂S₂ → 2 C₂H₅S*)", "molecules_in_the_cell": 4, "molecules_per_nm2": 2.5, "height_Å": 5.0, "bonds_to_the_face": {"S–Ru": {"for_each_molecule": 6.0, "mean_Å": 2.35}}, "share_of_the_face_hidden_from_above": 0.94, "widest_opening_from_above_Å": 1.0, "widest_opening_with_one_missing_Å": 5.0, "energy_of_adding_the_first_eV": {"r²SCAN+rVV10": -5.54, "rev-vdW-DF2": -4.97, "optB88-vdW": -4.79, "spread": "0.75 eV (14%)"}, "loss_by_heat": {"equation": "C₂H₅S* → C₂H₅* + S*", "doubts": ["Some of these results are doubtful; see the notes after them."], "top_eV": {"r²SCAN+rVV10": 0.58, "rev-vdW-DF2": 0.5, "optB88-vdW": 0.52, "spread": "0.08 eV (14%)"}, "reaction_energy_eV": {"r²SCAN+rVV10": 0.09, "rev-vdW-DF2": 0.03, "optB88-vdW": 0.0, "spread": "0.09 eV"}, "vibrations": "calculated and estimated", "log10_rate_of_crossing_its_top_per_molecule_per_second": {"r²SCAN+rVV10": [6.7, 7.9, 8.8], "rev-vdW-DF2": [7.6, 8.6, 9.4], "optB88-vdW": [7.4, 8.5, 9.2], "spread": [0.9, 0.7, 0.6]}, "notes_on_the_results": {"doubts": ["By r²SCAN+rVV10 at 250 °C its product mostly falls back, so its rate of crossing is an upper limit on its decomposing by this path.", "In C₂H₅S* → C₂H₅* + S* nothing was followed to the gas. Its products lie where the path ended, which may be far above their lowest places. So the molecule may decompose nearly as fast as it crosses that top.", "The layer is crowded, in that its weakest molecule gains 1.2 eV less than a lone one in r²SCAN+rVV10. Any one molecule's loss can relieve that, so a fast loss may only thin the layer."]}}}, "HfO₂": {"form": "a layer of whole Et₂S₂ molecules (Et₂S₂ → Et₂S₂*)", "doubts": ["Some of these results are doubtful; see the notes after them."], "molecules_in_the_cell": 1, "molecules_per_nm2": 0.8, "height_Å": 2.8, "bonds_to_the_face": {"S–Hf": {"for_each_molecule": 1.0, "mean_Å": 2.99}}, "share_of_the_face_hidden_from_above": 0.33, "widest_opening_from_above_Å": 7.5, "face's_protons_left_in_the_cell": {"O–H": 8}, "energy_of_adding_the_first_eV": {"r²SCAN+rVV10": -1.25, "rev-vdW-DF2": -1.08, "optB88-vdW": -1.36, "HSE06-D3(BJ)": -1.46, "ωB97M-V": -1.33, "spread": "0.38 eV (30%)"}, "notes_on_the_results": {"doubts": ["By r²SCAN+rVV10 this form wouldn't be taken up in 100 s at 100 Pa and then stay for a second, between 100 and 300 °C, so the layer may not form.", "The layer that we call full hides 33% of the face, not counting the face's own groups, and has an opening 7.5 Å wide. One more molecule can be added, and only our criterion on its energy stops the layer there."]}}}, "precursor_on_a_full_layer": {"Ru(0001)": {"note": "These take the layer as given, though r²SCAN+rVV10 doesn't show it to stay at 150 or 250 or 350 °C.", "cell": "1.57 nm², with 164 atoms in the slab and its layer, 2×2 k-points and a cutoff of 510 eV", "whole_molecule": {"held_by": "no bond or hydrogen bond, going by distances", "shortest_distances_Å": {"its Hf to an inhibitor's H": 3.27}, "height_of_its_Hf_above_the_undisturbed_layer's_highest_heavy_atom_Å": 3.7, "bader_charge_of_the_bound_molecule_e": 0.02, "binding_energy_eV": {"r²SCAN+rVV10": -0.69, "rev-vdW-DF2": -0.59, "optB88-vdW": -0.88, "spread": "0.29 eV (42%)"}, "vibrations": "estimated", "desorption": {"log10_rate_constant_per_second": {"r²SCAN+rVV10": [12.2, "at once", "at once"], "rev-vdW-DF2": ["at once", "at once", "at once"], "optB88-vdW": [9.9, 11.7, 12.9]}}}, "fastest_reaction_by_r²SCAN+rVV10_at_250_C": {"equation": "Hf(NMe₂)₄ → C₈H₂₃HfN₄* + H*, by C–H scission", "doubts": ["Some of these results are doubtful; see the notes after them."], "sort": "scission of one of its C–H bonds", "lengths_at_its_top_Å": {"C–H, parting": 1.82}, "barrier_eV": {"r²SCAN+rVV10": 1.21, "rev-vdW-DF2": 1.28, "optB88-vdW": 1.24, "spread": "0.07 eV (6%)"}, "reaction_energy_eV": {"r²SCAN+rVV10": 0.24, "rev-vdW-DF2": 0.48, "optB88-vdW": 0.15, "spread": "0.33 eV (137%)"}, "vibrations": "estimated", "log10_prefactor_per_second_at_250_C": 10.7, "notes_on_the_results": {"doubts": ["By r²SCAN+rVV10 at 250 °C its H could return within a second, so its rate holds only if that H is carried off.", "The search moved inhibitors by up to 2.5 Å across the face, and the energies include that. No barrier to those moves was calculated, so the layer may block more than this shows."]}}, "log10_rate_of_the_fastest_reaction_per_site_per_second": {"r²SCAN+rVV10": [-9.5, -8.6, -7.9], "rev-vdW-DF2": [-11.5, -10.2, -9.3], "optB88-vdW": [-7.5, -7.0, -6.6], "spread": [4.0, 3.2, 2.7]}, "other_reactions": [{"equation": "Hf(NMe₂)₄ → Hf(NMe₂)₃* + NMe₂*", "doubts": ["Some of these results are doubtful; see the notes after them."], "r²SCAN+rVV10": {"reaction_energy_eV": 1.34}, "notes_on_the_results": {"doubts": ["At 250 °C its product mostly falls back.", "The search moved inhibitors by up to 1.7 Å across the face, and the energies include that. No barrier to those moves was calculated, so the layer may block more than this shows."]}}]}, "HfO₂": "It wasn't calculated, since this layer isn't shown to stay at any of these temperatures, by any of the methods."}, "precursor_on_a_layer_with_one_molecule_missing": {"Ru(0001)": {"note": "These take the layer as given, though r²SCAN+rVV10 doesn't show it to stay at 150 or 250 or 350 °C.", "cell": "1.57 nm², with 148 atoms in the slab and its layer, 2×2 k-points and a cutoff of 510 eV", "whole_molecule": {"held_by": "bonding of its N to the face's Ru, bonding of its Hf to the face's Ru and bonding of its Hf to an inhibitor's S", "shortest_distances_Å": {"its Hf to an inhibitor's S": 3.16, "its Hf to the face's Ru": 3.36, "its N to the face's Ru": 2.19}, "height_of_its_Hf_above_the_undisturbed_layer's_highest_heavy_atom_Å": -0.8, "bader_charge_of_the_bound_molecule_e": 0.01, "binding_energy_eV": {"r²SCAN+rVV10": -1.42, "rev-vdW-DF2": -0.86, "optB88-vdW": -1.15, "spread": "0.56 eV (39%)"}, "vibrations": "estimated", "desorption": {"log10_prefactor_per_second_at_250_C": 24.2, "log10_rate_constant_per_second": {"r²SCAN+rVV10": [7.2, 10.4, 12.6], "rev-vdW-DF2": ["at once", "at once", "at once"], "optB88-vdW": [10.4, "at once", "at once"]}}}, "fastest_reaction_by_r²SCAN+rVV10_at_250_C": {"equation": "Hf(NMe₂)₄ → C₈H₂₃HfN₄* + H*, by C–H scission", "doubts": ["Its way in between the inhibitors wasn't followed all the way from the gas, and may have a higher point.", "Its product was made from a whole precursor that had reached the metal, by moving one H atom, and no path to that form was searched. Its top was started from the clean face's saddle, set where that product lies.", "Some of these results are doubtful; see the notes after them."], "sort": "scission of one of its C–H bonds", "lengths_at_its_top_Å": {"C–H, parting": 1.5}, "barrier_eV": {"r²SCAN+rVV10": 0.75, "rev-vdW-DF2": 0.79, "optB88-vdW": 0.98, "spread": "0.23 eV (31%)"}, "top_eV": {"r²SCAN+rVV10": -0.68, "rev-vdW-DF2": -0.07, "optB88-vdW": -0.18, "spread": "0.61 eV (90%)"}, "reaction_energy_eV": {"r²SCAN+rVV10": -1.89, "rev-vdW-DF2": -1.24, "optB88-vdW": -1.34, "spread": "0.65 eV (34%)"}, "vibrations": "estimated", "log10_prefactor_per_second_at_250_C": 11.5, "notes_on_the_results": {"doubts": ["Its saddle wasn't followed down to the reactants and the products."]}}, "log10_rate_of_the_fastest_reaction_per_site_per_second": {"r²SCAN+rVV10": [-0.1, -1.8, -2.9], "rev-vdW-DF2": [-7.4, -6.3, -6.0], "optB88-vdW": [-6.1, -5.6, -4.2], "spread": [7.3, 4.5, 3.1]}, "other_reactions": [{"equation": "Hf(NMe₂)₄ → Hf(NMe₂)₃* + NMe₂*", "r²SCAN+rVV10": {"top_eV": -0.91, "reaction_energy_eV": -1.26}, "notes_on_the_results": {"doubts": ["At 250 °C its product mostly falls back."]}}, {"equation": "[C₂H₅S]* + Hf(NMe₂)₄ → NMe₂* + [C₂H₅S]Hf(NMe₂)₃, where the inhibitor's group is in square brackets", "doubts": ["Some of these results are doubtful; see the notes after them."], "r²SCAN+rVV10": {"reaction_energy_with_the_by_product_in_the_gas_eV": 0.96}, "notes_on_the_results": {"doubts": ["Its saddle wasn't followed down to the reactants and the products.", "The surface without what leaves was built afresh from the undisturbed layer, which gave a lower form than the search's own. No path to that form was searched."]}}]}, "HfO₂": "It wasn't calculated, since this layer isn't shown to stay at any of these temperatures, by any of the methods."}, "comparison": {"about": "These are calculated steps on ideal slabs, and no forecast of whether or where a film grows, even where the methods agree. A rule that we built on such steps called 22 of 50 published cases of selective deposition rightly (44%), where always saying “no selectivity” gets 25. What follows comes from the same states as the rates above. The precursor's uptake is how often an empty site gains it for at least a second. Where the bound molecule stays that long, every collision is assumed to count, less any that a calculated saddle before that state turns back. Otherwise it's the collisions times the chance of its likeliest reaction that leaves its central atom there. It has a range where a product can fall back or carry that atom off, or where the whole molecule, if it ignored its neighbours, would fill most sites but leaves within a second, as the further step that uses that state up takes a second or no time. Where r²SCAN+rVV10 has a by-product leave within that second, its calculated exit is the further step, and gives no range. By our own criterion the inhibitor stays where a lone molecule takes the layer's form within 100 s at 100 Pa, and then can't return to the gas within a second. A form that loses an H to a metal, or an acidic one to a bare metallic nitride's N or a metal's adsorbed O (whose hop to the metal is assumed), stays instead unless it's over 0.2 eV uphill in free energy, with that H adsorbed or gone as H₂ at 0.1 Pa, and always where we lack the H's energy. The layer is then taken to be complete, unless heat removes one of its molecules, or takes one over the top of a scission on a metal (other than a β hydrogen's), within a second, which may only thin it, and the precursor then has no rate. Nor has it where a form that wouldn't last crosses such a top, or loses one of two fragments other than H, sooner than it returns to the gas. Otherwise, where no form stays the surface is taken to be clean, though a few molecules may still break there, and where only another form does, whose layer wasn't calculated, the precursor has no rate. A layer is full by our own cut-off on what a further molecule gains, and a missing molecule's site is as it was before the inhibitor came. Further bonds, cross-links and reactions of a molecule's leftover ligands are left out, and only a few sorts of loss were searched. A form that has given off a by-product is assumed not to return, though on a hydroxylated oxide it might, by taking a neighbouring OH's proton.", "the_inhibitor's_fate": {"Ru(0001)": {"r²SCAN+rVV10": ["thins or decomposes", "thins or decomposes", "thins or decomposes"], "rev-vdW-DF2": ["thins or decomposes", "thins or decomposes", "thins or decomposes"], "optB88-vdW": ["thins or decomposes", "thins or decomposes", "thins or decomposes"]}, "HfO₂": {"r²SCAN+rVV10": ["doesn't stay", "doesn't stay", "doesn't stay"], "rev-vdW-DF2": ["doesn't stay", "doesn't stay", "doesn't stay"], "optB88-vdW": ["doesn't stay", "doesn't stay", "doesn't stay"], "HSE06-D3(BJ)": ["doesn't stay", "doesn't stay", "doesn't stay"], "ωB97M-V": ["doesn't stay", "doesn't stay", "doesn't stay"]}}, "log10_of_the_precursor's_uptake_on_Ru(0001)_over_that_on_HfO₂": {"without the inhibitor": {"r²SCAN+rVV10": [0.0, 0.0, 0.0], "rev-vdW-DF2": [0.0, 0.0, 0.2], "optB88-vdW": [0.0, 0.0, 0.0], "spread": [0.0, 0.0, 0.2]}}, "at_250_C": {"the inhibitor": "By r²SCAN+rVV10, on Ru(0001) the inhibitor thins or decomposes, and on HfO₂ it doesn't stay. On Ru(0001) heat breaks up a better-held molecule of the layer in very roughly 10^-8 s (C₂H₅S* → C₂H₅* + S*, +0.1 eV), though its fragments may rejoin. What that leaves can differ from the calculated gap.", "without the inhibitor": "By r²SCAN+rVV10, on Ru(0001) the precursor binds by 4.0 eV and stays, and is assumed to be taken up at every collision, which is an upper limit, as any barrier on its way in is left out. On HfO₂ the precursor is taken up by reacting (O–H* + Hf(NMe₂)₄ → O–Hf(NMe₂)₃* + HNMe₂), at about 10^4 s⁻¹. Its calculated uptake is within tenfold on the two by all 3 methods. It's over 1 s⁻¹ on both by all 3 methods."}}, "run_times": {"about": "Measured hours of all the calculations that this pair draws on, most of which other records share. A card is a GPU.", "programs": ["dft", "dft", "PET-MAD-S 1.6.0", "simple-dftd3 1.7"], "r²SCAN+rVV10": {"core_hours": 1712.06}, "rev-vdW-DF2": {"core_hours": 233.46}, "optB88-vdW": {"core_hours": 233.81}, "HSE06-D3(BJ)": {"core_hours": 13.03, "card_hours": 0.07}, "ωB97M-V": {"core_hours": 79.79, "card_hours": 0.16}, "searches, and other runs": {"core_hours": 472.78, "card_hours": 0.25}}}